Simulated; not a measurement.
{"material": "amorphous Sr₀.₇Ta₀.₃O₁.₄₅ on GaN", "family": "amorphous insulators on GaN and silicon carbide", "design": {"channel": "GaN", "host": "Sr", "guest": "Ta", "share": 0.3, "nitrogen": 0}, "what": "one periodic stack of amorphous Sr₀.₇Ta₀.₃O₁.₄₅ and GaN(0001), with two interfaces", "formula": "Ga120Sr28Ta12H18N120O67", "method": "Quenched from the melt with the learned potential PET-MAD, and partly relaxed in r²SCAN with the channel's inner planes held. The barriers use this stack's line-up, HSE06 edges for the channel, and dielectric-dependent PBE0 edges for the vibrating glass. The channel is two mirrored halves, whose backs are capped with hydrogen and face each other across a gap.", "check_against_measurements": {"summary": "Barriers for holes were compared with 18 photoemission values from three groups, mostly of simple oxides on GaN. A change of insulator within one group's values was 0.63 eV off, against 1.03 eV for predicting no change, but among the metal oxides alone it was hardly better than predicting no change. Barriers for electrons failed the same check (1.6 eV off, no better than no change), and oxynitrides, the interface's own dipole and the other properties are unchecked.", "properties": {"barrier for holes": {"bar": "missed, with an error in a change of 0.63 eV, where 0.5 was allowed and predicting no change gives 1.03", "least_change_taken_as_resolved": "0.65 eV"}}, "failed": {"barrier for electrons": "an error in a change of 1.63 eV, against a bar of 0.50 and 1.60 for predicting no change"}}, "known_limit": "Against 12 measured cases on GaN and SiC, ten of this method's conduction edges were within about 0.8 eV, as often high as low. MgO's was about 3 eV too low, and that of an oxide of Al and Ti 1.5 eV too high. So a change in the barrier for electrons between insulators was no better than predicting none.", "caveats": ["By our own rule, a cell is partly crystallised if its cations' strongest Bragg peak is over half a perfect crystal's. Glassy ones have 0.15 to 0.4 of it, and some lie between.", "The hybrid's gaps of these glasses can miss those of real films by about 2 eV either way. Silica's is 9.9 eV against a measured 8.9 (Afanas'ev and Stesmans, 2000), and MgO's barriers on GaN are 2.3 eV for holes and 0.1 for electrons, against a measured 1.2 and 2.8 (Supardan and colleagues, 2019)."], "quench_ps": 13.8, "partly_crystallised": false, "strongest_bragg_peak_of_the_cations": 0.218, "barriers_ev": {"electrons": 1.465, "holes": 0.875}, "r2scan_gap_at_one_k_point_ev": 2.287, "largest_force_left_ev_angstrom": 0.195, "structure_from_learned_potential": {"lattice_angstrom": [[9.567, 5.524, 0.0], [-9.567, 5.524, 0.0], [0.0, 0.0, 49.557]], "sites_fractional": [["Ga", 0.0007, 0.5027, 0.5678], ["Ga", 0.1894, 0.8422, 0.5634], ["Ga", 0.0073, 0.9983, 0.5691], ["Ga", 0.1632, 0.3382, 0.5679], ["Ga", 0.3315, 0.6644, 0.5668], ["Ga", 0.3318, 0.1749, 0.5577], ["Ga", 0.5016, 0.5099, 0.5652], ["Ga", 0.6695, 0.8365, 0.5668], ["Ga", 0.4795, 0.9942, 0.5656], ["Ga", 0.65, 0.3235, 0.5684], ["Ga", 0.8361, 0.6669, 0.5672], ["Ga", 0.8237, 0.165, 0.5687], ["N", 0.1676, 0.666, 0.5525], ["N", 0.3336, 0.013, 0.5486], ["N", 0.1625, 0.171, 0.5533], ["N", 0.3316, 0.4997, 0.5528], ["N", 0.4991, 0.8347, 0.5542], ["N", 0.4984, 0.3422, 0.552], ["N", 0.6729, 0.6717, 0.5529], ["N", 0.8391, 0.0025, 0.5551], ["N", 0.6545, 0.1598, 0.554], ["N", 0.8261, 0.4941, 0.5556], ["N", 0.0085, 0.8311, 0.5548], ["N", 0.9937, 0.3327, 0.5542], ["Ga", 0.1664, 0.6651, 0.5135], ["Ga", 0.3339, 0.0003, 0.5107], ["Ga", 0.1633, 0.1672, 0.5133], ["Ga", 0.3326, 0.4995, 0.5139], ["Ga", 0.5001, 0.8332, 0.5143], ["Ga", 0.5024, 0.3364, 0.5127], ["Ga", 0.6681, 0.6678, 0.5138], ["Ga", 0.8342, 0.0009, 0.5151], ["Ga", 0.6656, 0.1659, 0.5146], ["Ga", 0.8327, 0.4991, 0.5151], ["Ga", 0.0007, 0.8331, 0.5145], ["Ga", 0.9987, 0.3331, 0.5148], ["N", 0.0, 0.5, 0.5008], ["N", 0.1667, 0.8333, 0.5008], ["N", 0.0, 0.0, 0.5008], ["N", 0.1667, 0.3333, 0.5008], ["N", 0.3333, 0.6667, 0.5008], ["N", 0.3333, 0.1667, 0.5008], ["N", 0.5, 0.5, 0.5008], ["N", 0.6667, 0.8333, 0.5008], ["N", 0.5, 0.0, 0.5008], ["N", 0.6667, 0.3333, 0.5008], ["N", 0.8333, 0.6667, 0.5008], ["N", 0.8333, 0.1667, 0.5008], ["Ga", 0.0, 0.5, 0.4613], ["Ga", 0.1667, 0.8333, 0.4613], ["Ga", 0.0, 0.0, 0.4613], ["Ga", 0.1667, 0.3333, 0.4613], ["Ga", 0.3333, 0.6667, 0.4613], ["Ga", 0.3333, 0.1667, 0.4613], ["Ga", 0.5, 0.5, 0.4613], ["Ga", 0.6667, 0.8333, 0.4613], ["Ga", 0.5, 0.0, 0.4613], ["Ga", 0.6667, 0.3333, 0.4613], ["Ga", 0.8333, 0.6667, 0.4613], ["Ga", 0.8333, 0.1667, 0.4613], ["N", 0.1667, 0.6667, 0.4484], ["N", 0.3333, 1.0, 0.4484], ["N", 0.1667, 0.1667, 0.4484], ["N", 0.3333, 0.5, 0.4484], ["N", 0.5, 0.8333, 0.4484], ["N", 0.5, 0.3333, 0.4484], ["N", 0.6667, 0.6667, 0.4484], ["N", 0.8333, 1.0, 0.4484], ["N", 0.6667, 0.1667, 0.4484], ["N", 0.8333, 0.5, 0.4484], ["N", 0.0, 0.8333, 0.4484], ["N", 1.0, 0.3333, 0.4484], ["Ga", 0.1667, 0.6667, 0.4089], ["Ga", 0.3333, 1.0, 0.4089], ["Ga", 0.1667, 0.1667, 0.4089], ["Ga", 0.3333, 0.5, 0.4089], ["Ga", 0.5, 0.8333, 0.4089], ["Ga", 0.5, 0.3333, 0.4089], ["Ga", 0.6667, 0.6667, 0.4089], ["Ga", 0.8333, 1.0, 0.4089], ["Ga", 0.6667, 0.1667, 0.4089], ["Ga", 0.8333, 0.5, 0.4089], ["Ga", 0.0, 0.8333, 0.4089], ["Ga", 1.0, 0.3333, 0.4089], ["N", 0.0, 0.5, 0.396], ["N", 0.1667, 0.8333, 0.396], ["N", 0.0, 0.0, 0.396], ["N", 0.1667, 0.3333, 0.396], ["N", 0.3333, 0.6667, 0.396], ["N", 0.3333, 0.1667, 0.396], ["N", 0.5, 0.5, 0.396], ["N", 0.6667, 0.8333, 0.396], ["N", 0.5, 0.0, 0.396], ["N", 0.6667, 0.3333, 0.396], ["N", 0.8333, 0.6667, 0.396], ["N", 0.8333, 0.1667, 0.396], ["Ga", 0.0, 0.5, 0.3565], ["Ga", 0.1667, 0.8333, 0.3565], ["Ga", 0.0, 0.0, 0.3565], ["Ga", 0.1667, 0.3333, 0.3565], ["Ga", 0.3333, 0.6667, 0.3565], ["Ga", 0.3333, 0.1667, 0.3565], ["Ga", 0.5, 0.5, 0.3565], ["Ga", 0.6667, 0.8333, 0.3565], ["Ga", 0.5, 0.0, 0.3565], ["Ga", 0.6667, 0.3333, 0.3565], ["Ga", 0.8333, 0.6667, 0.3565], ["Ga", 0.8333, 0.1667, 0.3565], ["N", 0.1667, 0.6667, 0.3436], ["N", 0.3333, 1.0, 0.3436], ["N", 0.1667, 0.1667, 0.3436], ["N", 0.3333, 0.5, 0.3436], ["N", 0.5, 0.8333, 0.3436], ["N", 0.5, 0.3333, 0.3436], ["N", 0.6667, 0.6667, 0.3436], ["N", 0.8333, 1.0, 0.3436], ["N", 0.6667, 0.1667, 0.3436], ["N", 0.8333, 0.5, 0.3436], ["N", 0.0, 0.8333, 0.3436], ["N", 1.0, 0.3333, 0.3436], ["H", 0.3333, 1.0, 0.323], ["H", 0.1667, 0.1667, 0.323], ["H", 0.3333, 0.5, 0.323], ["H", 0.5, 0.8333, 0.323], ["H", 0.6667, 0.6667, 0.323], ["H", 0.6667, 0.1667, 0.323], ["H", 0.8333, 0.5, 0.323], ["H", 0.0, 0.8333, 0.323], ["H", 1.0, 0.3333, 0.323], ["Ga", 0.9979, 0.4988, 0.0075], ["Ga", 0.1686, 0.8344, 0.0021], ["Ga", 0.0027, 0.997, 0.9992], ["Ga", 0.1583, 0.3267, 0.9974], ["Ga", 0.323, 0.6501, 0.9968], ["Ga", 0.3371, 0.1659, 0.0064], ["Ga", 0.5005, 0.4967, 0.9975], ["Ga", 0.6689, 0.8383, 0.9954], ["Ga", 0.4973, 0.9939, 0.9984], ["Ga", 0.6825, 0.325, 0.0004], ["Ga", 0.8327, 0.6666, 0.0014], ["Ga", 0.8322, 0.1809, 0.9992], ["N", 0.1668, 0.6654, 0.0138], ["N", 0.3347, 0.9987, 0.0142], ["N", 0.1686, 0.1657, 0.0126], ["N", 0.3295, 0.4889, 0.0118], ["N", 0.4931, 0.8227, 0.0104], ["N", 0.5109, 0.3315, 0.0113], ["N", 0.6656, 0.6675, 0.0116], ["N", 0.8385, 0.0097, 0.0103], ["N", 0.66, 0.1542, 0.0149], ["N", 0.8312, 0.5001, 0.0144], ["N", 0.999, 0.8308, 0.0143], ["N", 0.0009, 0.3341, 0.0145], ["Ga", 0.1692, 0.6679, 0.0532], ["Ga", 0.3347, 0.9991, 0.0534], ["Ga", 0.1652, 0.1667, 0.0525], ["Ga", 0.3327, 0.4988, 0.0511], ["Ga", 0.4995, 0.8314, 0.0505], ["Ga", 0.5032, 0.3356, 0.0523], ["Ga", 0.6658, 0.6677, 0.0513], ["Ga", 0.8329, 0.0007, 0.0508], ["Ga", 0.6656, 0.1643, 0.0531], ["Ga", 0.8318, 0.5004, 0.0538], ["Ga", 0.9998, 0.8333, 0.0529], ["Ga", 0.0001, 0.3312, 0.0535], ["N", 0.0, 0.5, 0.0653], ["N", 0.1667, 0.8333, 0.0653], ["N", 0.0, 0.0, 0.0653], ["N", 0.1667, 0.3333, 0.0653], ["N", 0.3333, 0.6667, 0.0653], ["N", 0.3333, 0.1667, 0.0653], ["N", 0.5, 0.5, 0.0653], ["N", 0.6667, 0.8333, 0.0653], ["N", 0.5, 0.0, 0.0653], ["N", 0.6667, 0.3333, 0.0653], ["N", 0.8333, 0.6667, 0.0653], ["N", 0.8333, 0.1667, 0.0653], ["Ga", 0.0, 0.5, 0.1048], ["Ga", 0.1667, 0.8333, 0.1048], ["Ga", 0.0, 0.0, 0.1048], ["Ga", 0.1667, 0.3333, 0.1048], ["Ga", 0.3333, 0.6667, 0.1048], ["Ga", 0.3333, 0.1667, 0.1048], ["Ga", 0.5, 0.5, 0.1048], ["Ga", 0.6667, 0.8333, 0.1048], ["Ga", 0.5, 0.0, 0.1048], ["Ga", 0.6667, 0.3333, 0.1048], ["Ga", 0.8333, 0.6667, 0.1048], ["Ga", 0.8333, 0.1667, 0.1048], ["N", 0.1667, 0.6667, 0.1177], ["N", 0.3333, 1.0, 0.1177], ["N", 0.1667, 0.1667, 0.1177], ["N", 0.3333, 0.5, 0.1177], ["N", 0.5, 0.8333, 0.1177], ["N", 0.5, 0.3333, 0.1177], ["N", 0.6667, 0.6667, 0.1177], ["N", 0.8333, 1.0, 0.1177], ["N", 0.6667, 0.1667, 0.1177], ["N", 0.8333, 0.5, 0.1177], ["N", 0.0, 0.8333, 0.1177], ["N", 1.0, 0.3333, 0.1177], ["Ga", 0.1667, 0.6667, 0.1572], ["Ga", 0.3333, 1.0, 0.1572], ["Ga", 0.1667, 0.1667, 0.1572], ["Ga", 0.3333, 0.5, 0.1572], ["Ga", 0.5, 0.8333, 0.1572], ["Ga", 0.5, 0.3333, 0.1572], ["Ga", 0.6667, 0.6667, 0.1572], ["Ga", 0.8333, 1.0, 0.1572], ["Ga", 0.6667, 0.1667, 0.1572], ["Ga", 0.8333, 0.5, 0.1572], ["Ga", 0.0, 0.8333, 0.1572], ["Ga", 1.0, 0.3333, 0.1572], ["N", 0.0, 0.5, 0.1701], ["N", 0.1667, 0.8333, 0.1701], ["N", 0.0, 0.0, 0.1701], ["N", 0.1667, 0.3333, 0.1701], ["N", 0.3333, 0.6667, 0.1701], ["N", 0.3333, 0.1667, 0.1701], ["N", 0.5, 0.5, 0.1701], ["N", 0.6667, 0.8333, 0.1701], ["N", 0.5, 0.0, 0.1701], ["N", 0.6667, 0.3333, 0.1701], ["N", 0.8333, 0.6667, 0.1701], ["N", 0.8333, 0.1667, 0.1701], ["Ga", 0.0, 0.5, 0.2096], ["Ga", 0.1667, 0.8333, 0.2096], ["Ga", 0.0, 0.0, 0.2096], ["Ga", 0.1667, 0.3333, 0.2096], ["Ga", 0.3333, 0.6667, 0.2096], ["Ga", 0.3333, 0.1667, 0.2096], ["Ga", 0.5, 0.5, 0.2096], ["Ga", 0.6667, 0.8333, 0.2096], ["Ga", 0.5, 0.0, 0.2096], ["Ga", 0.6667, 0.3333, 0.2096], ["Ga", 0.8333, 0.6667, 0.2096], ["Ga", 0.8333, 0.1667, 0.2096], ["N", 0.1667, 0.6667, 0.2225], ["N", 0.3333, 1.0, 0.2225], ["N", 0.1667, 0.1667, 0.2225], ["N", 0.3333, 0.5, 0.2225], ["N", 0.5, 0.8333, 0.2225], ["N", 0.5, 0.3333, 0.2225], ["N", 0.6667, 0.6667, 0.2225], ["N", 0.8333, 1.0, 0.2225], ["N", 0.6667, 0.1667, 0.2225], ["N", 0.8333, 0.5, 0.2225], ["N", 0.0, 0.8333, 0.2225], ["N", 1.0, 0.3333, 0.2225], ["H", 0.3333, 1.0, 0.2431], ["H", 0.1667, 0.1667, 0.2431], ["H", 0.3333, 0.5, 0.2431], ["H", 0.5, 0.8333, 0.2431], ["H", 0.6667, 0.6667, 0.2431], ["H", 0.6667, 0.1667, 0.2431], ["H", 0.8333, 0.5, 0.2431], ["H", 0.0, 0.8333, 0.2431], ["H", 1.0, 0.3333, 0.2431], ["O", 0.8028, 0.3074, 0.9726], ["Ta", 0.1748, 0.5148, 0.6289], ["O", 0.351, 0.1605, 0.8622], ["O", 0.3115, 0.0766, 0.7755], ["O", 0.0083, 0.6915, 0.7858], ["O", 0.0151, 0.4578, 0.7255], ["O", 0.0712, 0.6907, 0.9226], ["Sr", 0.9366, 0.6729, 0.8817], ["Sr", 0.383, 0.9494, 0.8498], ["O", 0.1612, 0.3442, 0.6047], ["Sr", 0.8479, 0.8868, 0.6937], ["Ta", 0.046, 0.652, 0.8203], ["Sr", 0.7183, 0.4849, 0.7887], ["O", 0.3576, 0.9797, 0.9033], ["O", 0.6872, 0.1745, 0.8628], ["O", 0.9517, 0.2201, 0.85], ["O", 0.2045, 0.6823, 0.6479], ["O", 0.0068, 0.3701, 0.6478], ["O", 0.6563, 0.6647, 0.785], ["O", 0.8384, 0.6822, 0.6064], ["O", 0.9977, 0.7783, 0.6999], ["Sr", 0.4834, 0.5726, 0.6826], ["O", 0.8268, 0.1968, 0.7889], ["Sr", 0.1895, 0.2831, 0.863], ["O", 0.6971, 0.8556, 0.9596], ["O", 0.7153, 0.4035, 0.7444], ["O", 0.0553, 0.1065, 0.677], ["Ta", 0.3467, 0.1416, 0.8989], ["Sr", 0.4182, 0.3237, 0.629], ["O", 0.5367, 0.7958, 0.7531], ["Sr", 0.9717, 0.1384, 0.6277], ["O", 0.0327, 0.9641, 0.9642], ["Ta", 0.0174, 0.7963, 0.9453], ["O", 0.4975, 0.0151, 0.9626], ["O", 0.2864, 0.4743, 0.6525], ["O", 0.6941, 0.2801, 0.6767], ["O", 0.2606, 0.5961, 0.962], ["Sr", 0.6396, 0.1866, 0.9326], ["Ta", 0.3622, 0.2366, 0.7966], ["Sr", 0.2451, 0.8188, 0.6891], ["Sr", 0.0551, 0.3271, 0.8042], ["O", 0.3263, 0.8974, 0.5934], ["O", 0.5829, 0.2857, 0.6027], ["O", 0.7994, 0.1339, 0.9102], ["O", 0.7972, 0.161, 0.6049], ["O", 0.5632, 0.103, 0.7251], ["O", 0.2126, 0.2359, 0.8143], ["Ta", 0.8729, 0.2611, 0.8816], ["Ta", 0.6384, 0.1051, 0.6913], ["O", 0.2035, 0.1747, 0.9101], ["O", 0.5268, 0.2874, 0.8157], ["Sr", 0.6347, 0.3625, 0.8611], ["O", 0.1257, 0.7971, 0.8453], ["O", 0.8018, 0.1028, 0.699], ["O", 0.6802, 0.6087, 0.8793], ["Sr", 0.9594, 0.0737, 0.9316], ["Ta", 0.6768, 0.6657, 0.6241], ["Sr", 0.42, 0.6585, 0.8061], ["Sr", 0.1014, 0.8175, 0.6231], ["O", 0.5858, 0.804, 0.8524], ["O", 0.8679, 0.5342, 0.8343], ["O", 0.4955, 0.4797, 0.9615], ["O", 0.2355, 0.7652, 0.7396], ["Ta", 0.5337, 0.6433, 0.8716], ["O", 0.2512, 0.0437, 0.7156], ["O", 0.5053, 0.9523, 0.6718], ["Sr", 0.0137, 0.4533, 0.938], ["O", 0.6799, 0.7738, 0.655], ["O", 0.1858, 0.8379, 0.9656], ["O", 0.0642, 0.3461, 0.8993], ["O", 0.8512, 0.8877, 0.7451], ["O", 0.466, 0.8982, 0.8103], ["Sr", 0.4432, 0.9488, 0.7655], ["O", 0.323, 0.6368, 0.6032], ["O", 0.2536, 0.0108, 0.656], ["O", 0.8612, 0.6553, 0.964], ["Sr", 0.8099, 0.2507, 0.7459], ["O", 0.2933, 0.5578, 0.7114], ["Sr", 0.4749, 0.2749, 0.7314], ["Sr", 0.7163, 0.0433, 0.8261], ["O", 0.6491, 0.6332, 0.7202], ["O", 0.8507, 0.4142, 0.8936], ["Sr", 0.8187, 0.5341, 0.7046], ["O", 0.0533, 0.0006, 0.6044], ["Sr", 0.4794, 0.8552, 0.6262], ["Ta", 0.2234, 0.1068, 0.6831], ["O", 0.5155, 0.2904, 0.9092], ["O", 0.6599, 0.8146, 0.6037], ["Sr", 0.297, 0.4172, 0.9344], ["O", 0.4313, 0.3738, 0.771], ["O", 0.4034, 0.503, 0.8497], ["O", 0.3645, 0.2931, 0.684], ["O", 0.0234, 0.5309, 0.6045], ["Sr", 0.0921, 0.3455, 0.6883], ["Sr", 0.7947, 0.3559, 0.6286], ["Sr", 0.6672, 0.6651, 0.9345], ["O", 0.2232, 0.5117, 0.7709], ["Sr", 0.3516, 0.8085, 0.9358], ["O", 0.4569, 0.64, 0.9057], ["Sr", 0.0768, 0.8718, 0.7492], ["Ta", 0.1948, 0.5783, 0.7392], ["O", 0.5229, 0.5303, 0.6024], ["Ta", 0.6701, 0.7427, 0.7514], ["O", 0.9312, 0.835, 0.9162], ["O", 0.0889, 0.2806, 0.9631], ["O", 0.6297, 0.5167, 0.6493], ["O", 0.1543, 0.5678, 0.8211]]}, "structure_after_r2scan": {"lattice_angstrom": [[9.567, 5.524, 0.0], [-9.567, 5.524, 0.0], [0.0, 0.0, 49.557]], "sites_fractional": [["Ga", 0.0014, 0.5016, 0.5679], ["Ga", 0.1885, 0.841, 0.5641], ["Ga", 0.0071, 0.9967, 0.5689], ["Ga", 0.1625, 0.3374, 0.5677], ["Ga", 0.3314, 0.6629, 0.5665], ["Ga", 0.3309, 0.1725, 0.5584], ["Ga", 0.5007, 0.5049, 0.5667], ["Ga", 0.6688, 0.8331, 0.5664], ["Ga", 0.4799, 0.9942, 0.5657], ["Ga", 0.6524, 0.3225, 0.5684], ["Ga", 0.8365, 0.6659, 0.5673], ["Ga", 0.8241, 0.1623, 0.5686], ["N", 0.1678, 0.6655, 0.5526], ["N", 0.3327, 0.0109, 0.5487], ["N", 0.1625, 0.1702, 0.5534], ["N", 0.3332, 0.4982, 0.5532], ["N", 0.4991, 0.8339, 0.5542], ["N", 0.4987, 0.3392, 0.5526], ["N", 0.6708, 0.6669, 0.5532], ["N", 0.8383, 0.9995, 0.5549], ["N", 0.6556, 0.1585, 0.5539], ["N", 0.8275, 0.4939, 0.5556], ["N", 0.0081, 0.8298, 0.5547], ["N", 0.9933, 0.3316, 0.5539], ["Ga", 0.1663, 0.6653, 0.5137], ["Ga", 0.3337, 0.0003, 0.5109], ["Ga", 0.1636, 0.1673, 0.5135], ["Ga", 0.3332, 0.4993, 0.5141], ["Ga", 0.5001, 0.8332, 0.5144], ["Ga", 0.5022, 0.3362, 0.5131], ["Ga", 0.6675, 0.6668, 0.514], ["Ga", 0.8343, 0.0007, 0.5151], ["Ga", 0.6656, 0.1656, 0.5146], ["Ga", 0.8328, 0.499, 0.5152], ["Ga", 0.0008, 0.8328, 0.5146], ["Ga", 0.9985, 0.333, 0.5148], ["N", 0.0, 0.5, 0.5008], ["N", 0.1667, 0.8333, 0.5008], ["N", 0.0, 0.0, 0.5008], ["N", 0.1667, 0.3333, 0.5008], ["N", 0.3333, 0.6667, 0.5008], ["N", 0.3333, 0.1667, 0.5008], ["N", 0.5, 0.5, 0.5008], ["N", 0.6667, 0.8333, 0.5008], ["N", 0.5, 0.0, 0.5008], ["N", 0.6667, 0.3333, 0.5008], ["N", 0.8333, 0.6667, 0.5008], ["N", 0.8333, 0.1667, 0.5008], ["Ga", 0.0, 0.5, 0.4613], ["Ga", 0.1667, 0.8333, 0.4613], ["Ga", 0.0, 0.0, 0.4613], ["Ga", 0.1667, 0.3333, 0.4613], ["Ga", 0.3333, 0.6667, 0.4613], ["Ga", 0.3333, 0.1667, 0.4613], ["Ga", 0.5, 0.5, 0.4613], ["Ga", 0.6667, 0.8333, 0.4613], ["Ga", 0.5, 0.0, 0.4613], ["Ga", 0.6667, 0.3333, 0.4613], ["Ga", 0.8333, 0.6667, 0.4613], ["Ga", 0.8333, 0.1667, 0.4613], ["N", 0.1667, 0.6667, 0.4484], ["N", 0.3333, 1.0, 0.4484], ["N", 0.1667, 0.1667, 0.4484], ["N", 0.3333, 0.5, 0.4484], ["N", 0.5, 0.8333, 0.4484], ["N", 0.5, 0.3333, 0.4484], ["N", 0.6667, 0.6667, 0.4484], ["N", 0.8333, 1.0, 0.4484], ["N", 0.6667, 0.1667, 0.4484], ["N", 0.8333, 0.5, 0.4484], ["N", 0.0, 0.8333, 0.4484], ["N", 1.0, 0.3333, 0.4484], ["Ga", 0.1667, 0.6667, 0.4089], ["Ga", 0.3333, 1.0, 0.4089], ["Ga", 0.1667, 0.1667, 0.4089], ["Ga", 0.3333, 0.5, 0.4089], ["Ga", 0.5, 0.8333, 0.4089], ["Ga", 0.5, 0.3333, 0.4089], ["Ga", 0.6667, 0.6667, 0.4089], ["Ga", 0.8333, 1.0, 0.4089], ["Ga", 0.6667, 0.1667, 0.4089], ["Ga", 0.8333, 0.5, 0.4089], ["Ga", 0.0, 0.8333, 0.4089], ["Ga", 1.0, 0.3333, 0.4089], ["N", 0.0, 0.5, 0.396], ["N", 0.1667, 0.8333, 0.396], ["N", 0.0, 0.0, 0.396], ["N", 0.1667, 0.3333, 0.396], ["N", 0.3333, 0.6667, 0.396], ["N", 0.3333, 0.1667, 0.396], ["N", 0.5, 0.5, 0.396], ["N", 0.6667, 0.8333, 0.396], ["N", 0.5, 0.0, 0.396], ["N", 0.6667, 0.3333, 0.396], ["N", 0.8333, 0.6667, 0.396], ["N", 0.8333, 0.1667, 0.396], ["Ga", 0.0, 0.5, 0.3565], ["Ga", 0.1667, 0.8333, 0.3565], ["Ga", 0.0, 0.0, 0.3565], ["Ga", 0.1667, 0.3333, 0.3565], ["Ga", 0.3333, 0.6667, 0.3565], ["Ga", 0.3333, 0.1667, 0.3565], ["Ga", 0.5, 0.5, 0.3565], ["Ga", 0.6667, 0.8333, 0.3565], ["Ga", 0.5, 0.0, 0.3565], ["Ga", 0.6667, 0.3333, 0.3565], ["Ga", 0.8333, 0.6667, 0.3565], ["Ga", 0.8333, 0.1667, 0.3565], ["N", 0.1667, 0.6667, 0.3436], ["N", 0.3333, 1.0, 0.3436], ["N", 0.1667, 0.1667, 0.3436], ["N", 0.3333, 0.5, 0.3436], ["N", 0.5, 0.8333, 0.3436], ["N", 0.5, 0.3333, 0.3436], ["N", 0.6667, 0.6667, 0.3436], ["N", 0.8333, 1.0, 0.3436], ["N", 0.6667, 0.1667, 0.3436], ["N", 0.8333, 0.5, 0.3436], ["N", 0.0, 0.8333, 0.3436], ["N", 1.0, 0.3333, 0.3436], ["H", 0.3333, 1.0, 0.323], ["H", 0.1667, 0.1667, 0.323], ["H", 0.3333, 0.5, 0.323], ["H", 0.5, 0.8333, 0.323], ["H", 0.6667, 0.6667, 0.323], ["H", 0.6667, 0.1667, 0.323], ["H", 0.8333, 0.5, 0.323], ["H", 0.0, 0.8333, 0.323], ["H", 1.0, 0.3333, 0.323], ["Ga", 0.998, 0.4994, 0.0067], ["Ga", 0.1695, 0.8365, 0.0018], ["Ga", 0.0031, 0.9992, 0.9993], ["Ga", 0.1598, 0.3294, 0.9973], ["Ga", 0.3254, 0.6548, 0.9962], ["Ga", 0.3379, 0.1675, 0.0059], ["Ga", 0.5016, 0.5006, 0.9973], ["Ga", 0.6707, 0.8421, 0.9957], ["Ga", 0.4986, 0.9972, 0.9976], ["Ga", 0.6832, 0.3275, 0.0001], ["Ga", 0.8335, 0.6684, 0.0015], ["Ga", 0.8325, 0.1818, 0.9995], ["N", 0.1671, 0.6669, 0.0133], ["N", 0.3361, 0.0007, 0.014], ["N", 0.1698, 0.168, 0.0125], ["N", 0.3306, 0.4927, 0.0116], ["N", 0.4948, 0.8266, 0.0103], ["N", 0.5112, 0.3341, 0.0109], ["N", 0.6671, 0.6704, 0.0117], ["N", 0.8398, 0.0118, 0.0109], ["N", 0.6609, 0.1569, 0.0146], ["N", 0.8322, 0.502, 0.0143], ["N", 0.0002, 0.8328, 0.0141], ["N", 0.0016, 0.3352, 0.0144], ["Ga", 0.1691, 0.6679, 0.0528], ["Ga", 0.3349, 0.9993, 0.0531], ["Ga", 0.1654, 0.1671, 0.0524], ["Ga", 0.3327, 0.4993, 0.0509], ["Ga", 0.4994, 0.832, 0.0503], ["Ga", 0.5033, 0.3358, 0.052], ["Ga", 0.666, 0.6681, 0.0513], ["Ga", 0.8333, 0.0012, 0.051], ["Ga", 0.6655, 0.1643, 0.0529], ["Ga", 0.832, 0.5006, 0.0536], ["Ga", 0.9999, 0.8335, 0.0528], ["Ga", 0.0003, 0.3315, 0.0533], ["N", 0.0, 0.5, 0.0653], ["N", 0.1667, 0.8333, 0.0653], ["N", 0.0, 0.0, 0.0653], ["N", 0.1667, 0.3333, 0.0653], ["N", 0.3333, 0.6667, 0.0653], ["N", 0.3333, 0.1667, 0.0653], ["N", 0.5, 0.5, 0.0653], ["N", 0.6667, 0.8333, 0.0653], ["N", 0.5, 0.0, 0.0653], ["N", 0.6667, 0.3333, 0.0653], ["N", 0.8333, 0.6667, 0.0653], ["N", 0.8333, 0.1667, 0.0653], ["Ga", 0.0, 0.5, 0.1048], ["Ga", 0.1667, 0.8333, 0.1048], ["Ga", 0.0, 0.0, 0.1048], ["Ga", 0.1667, 0.3333, 0.1048], ["Ga", 0.3333, 0.6667, 0.1048], ["Ga", 0.3333, 0.1667, 0.1048], ["Ga", 0.5, 0.5, 0.1048], ["Ga", 0.6667, 0.8333, 0.1048], ["Ga", 0.5, 0.0, 0.1048], ["Ga", 0.6667, 0.3333, 0.1048], ["Ga", 0.8333, 0.6667, 0.1048], ["Ga", 0.8333, 0.1667, 0.1048], ["N", 0.1667, 0.6667, 0.1177], ["N", 0.3333, 1.0, 0.1177], ["N", 0.1667, 0.1667, 0.1177], ["N", 0.3333, 0.5, 0.1177], ["N", 0.5, 0.8333, 0.1177], ["N", 0.5, 0.3333, 0.1177], ["N", 0.6667, 0.6667, 0.1177], ["N", 0.8333, 1.0, 0.1177], ["N", 0.6667, 0.1667, 0.1177], ["N", 0.8333, 0.5, 0.1177], ["N", 0.0, 0.8333, 0.1177], ["N", 1.0, 0.3333, 0.1177], ["Ga", 0.1667, 0.6667, 0.1572], ["Ga", 0.3333, 1.0, 0.1572], ["Ga", 0.1667, 0.1667, 0.1572], ["Ga", 0.3333, 0.5, 0.1572], ["Ga", 0.5, 0.8333, 0.1572], ["Ga", 0.5, 0.3333, 0.1572], ["Ga", 0.6667, 0.6667, 0.1572], ["Ga", 0.8333, 1.0, 0.1572], ["Ga", 0.6667, 0.1667, 0.1572], ["Ga", 0.8333, 0.5, 0.1572], ["Ga", 0.0, 0.8333, 0.1572], ["Ga", 1.0, 0.3333, 0.1572], ["N", 0.0, 0.5, 0.1701], ["N", 0.1667, 0.8333, 0.1701], ["N", 0.0, 0.0, 0.1701], ["N", 0.1667, 0.3333, 0.1701], ["N", 0.3333, 0.6667, 0.1701], ["N", 0.3333, 0.1667, 0.1701], ["N", 0.5, 0.5, 0.1701], ["N", 0.6667, 0.8333, 0.1701], ["N", 0.5, 0.0, 0.1701], ["N", 0.6667, 0.3333, 0.1701], ["N", 0.8333, 0.6667, 0.1701], ["N", 0.8333, 0.1667, 0.1701], ["Ga", 0.0, 0.5, 0.2096], ["Ga", 0.1667, 0.8333, 0.2096], ["Ga", 0.0, 0.0, 0.2096], ["Ga", 0.1667, 0.3333, 0.2096], ["Ga", 0.3333, 0.6667, 0.2096], ["Ga", 0.3333, 0.1667, 0.2096], ["Ga", 0.5, 0.5, 0.2096], ["Ga", 0.6667, 0.8333, 0.2096], ["Ga", 0.5, 0.0, 0.2096], ["Ga", 0.6667, 0.3333, 0.2096], ["Ga", 0.8333, 0.6667, 0.2096], ["Ga", 0.8333, 0.1667, 0.2096], ["N", 0.1667, 0.6667, 0.2225], ["N", 0.3333, 1.0, 0.2225], ["N", 0.1667, 0.1667, 0.2225], ["N", 0.3333, 0.5, 0.2225], ["N", 0.5, 0.8333, 0.2225], ["N", 0.5, 0.3333, 0.2225], ["N", 0.6667, 0.6667, 0.2225], ["N", 0.8333, 1.0, 0.2225], ["N", 0.6667, 0.1667, 0.2225], ["N", 0.8333, 0.5, 0.2225], ["N", 0.0, 0.8333, 0.2225], ["N", 1.0, 0.3333, 0.2225], ["H", 0.3333, 1.0, 0.2431], ["H", 0.1667, 0.1667, 0.2431], ["H", 0.3333, 0.5, 0.2431], ["H", 0.5, 0.8333, 0.2431], ["H", 0.6667, 0.6667, 0.2431], ["H", 0.6667, 0.1667, 0.2431], ["H", 0.8333, 0.5, 0.2431], ["H", 0.0, 0.8333, 0.2431], ["H", 1.0, 0.3333, 0.2431], ["O", 0.806, 0.3119, 0.9724], ["Ta", 0.1763, 0.513, 0.6287], ["O", 0.3516, 0.179, 0.8595], ["O", 0.2877, 0.0316, 0.7914], ["O", 0.0002, 0.6726, 0.7851], ["O", 0.0378, 0.4364, 0.7285], ["O", 0.0706, 0.6975, 0.923], ["Sr", 0.9388, 0.6798, 0.8822], ["Sr", 0.3554, 0.9674, 0.8402], ["O", 0.1525, 0.347, 0.6042], ["Sr", 0.8397, 0.8947, 0.6915], ["Ta", 0.0374, 0.6474, 0.8207], ["Sr", 0.7366, 0.4541, 0.7849], ["O", 0.3345, 0.975, 0.8991], ["O", 0.6949, 0.1955, 0.8616], ["O", 0.9562, 0.2393, 0.8487], ["O", 0.2082, 0.6839, 0.6474], ["O", 0.0162, 0.3726, 0.6499], ["O", 0.6592, 0.6315, 0.7807], ["O", 0.8384, 0.6803, 0.6063], ["O", 0.0407, 0.8494, 0.6836], ["Sr", 0.4875, 0.5852, 0.6815], ["O", 0.8193, 0.2467, 0.7882], ["Sr", 0.1937, 0.3051, 0.8622], ["O", 0.7021, 0.8678, 0.9603], ["O", 0.7152, 0.3988, 0.7361], ["O", 0.0449, 0.0989, 0.6751], ["Ta", 0.3429, 0.1462, 0.8962], ["Sr", 0.442, 0.2979, 0.6358], ["O", 0.5649, 0.8064, 0.756], ["Sr", 0.9799, 0.1395, 0.628], ["O", 0.0323, 0.9719, 0.9641], ["Ta", 0.0173, 0.804, 0.9455], ["O", 0.4988, 0.0227, 0.9618], ["O", 0.2975, 0.482, 0.6515], ["O", 0.6623, 0.2597, 0.6736], ["O", 0.2681, 0.6095, 0.9611], ["Sr", 0.6458, 0.1962, 0.9319], ["Ta", 0.3464, 0.223, 0.7976], ["Sr", 0.2625, 0.8103, 0.6893], ["Sr", 0.058, 0.3452, 0.8022], ["O", 0.3279, 0.9, 0.5938], ["O", 0.5943, 0.2816, 0.6031], ["O", 0.8028, 0.1412, 0.9082], ["O", 0.7992, 0.1532, 0.6048], ["O", 0.5531, 0.0876, 0.7238], ["O", 0.2101, 0.2503, 0.8141], ["Ta", 0.8757, 0.2747, 0.8808], ["Ta", 0.6271, 0.0921, 0.6899], ["O", 0.2062, 0.1869, 0.9083], ["O", 0.5256, 0.3083, 0.8124], ["Sr", 0.6302, 0.3733, 0.8596], ["O", 0.1088, 0.8018, 0.8434], ["O", 0.7931, 0.0988, 0.6977], ["O", 0.6863, 0.6144, 0.8809], ["Sr", 0.9667, 0.0874, 0.9306], ["Ta", 0.6751, 0.6574, 0.6239], ["Sr", 0.449, 0.6732, 0.8067], ["Sr", 0.1071, 0.8278, 0.626], ["O", 0.6182, 0.8151, 0.8494], ["O", 0.8626, 0.5292, 0.8351], ["O", 0.499, 0.4905, 0.9612], ["O", 0.2257, 0.7589, 0.7402], ["Ta", 0.5507, 0.6611, 0.8714], ["O", 0.2482, 0.0275, 0.7173], ["O", 0.5045, 0.9274, 0.6723], ["Sr", 0.0151, 0.4625, 0.9374], ["O", 0.6746, 0.7691, 0.6539], ["O", 0.1873, 0.8476, 0.9653], ["O", 0.0672, 0.3584, 0.8988], ["O", 0.8703, 0.8806, 0.7464], ["O", 0.4792, 0.9063, 0.8097], ["Sr", 0.4454, 0.9422, 0.7651], ["O", 0.3236, 0.6361, 0.6027], ["O", 0.2824, 0.0258, 0.6547], ["O", 0.8608, 0.6614, 0.9639], ["Sr", 0.8111, 0.2487, 0.7421], ["O", 0.3139, 0.5857, 0.711], ["Sr", 0.4627, 0.26, 0.7244], ["Sr", 0.72, 0.0661, 0.8253], ["O", 0.6638, 0.6479, 0.7167], ["O", 0.8527, 0.4236, 0.895], ["Sr", 0.7836, 0.5206, 0.696], ["O", 0.0547, 0.9996, 0.604], ["Sr", 0.4782, 0.849, 0.6253], ["Ta", 0.1905, 0.0578, 0.683], ["O", 0.5142, 0.286, 0.9077], ["O", 0.6552, 0.8005, 0.6029], ["Sr", 0.3025, 0.4315, 0.9336], ["O", 0.3683, 0.2943, 0.7638], ["O", 0.418, 0.5187, 0.8503], ["O", 0.3253, 0.2622, 0.6852], ["O", 0.0225, 0.5255, 0.6046], ["Sr", 0.1297, 0.3445, 0.688], ["Sr", 0.804, 0.3481, 0.6282], ["Sr", 0.6705, 0.6795, 0.9345], ["O", 0.2587, 0.5362, 0.7727], ["Sr", 0.349, 0.819, 0.9338], ["O", 0.4709, 0.6653, 0.9047], ["Sr", 0.0957, 0.8853, 0.7565], ["Ta", 0.2092, 0.5805, 0.7405], ["O", 0.522, 0.5119, 0.6044], ["Ta", 0.6856, 0.7381, 0.7507], ["O", 0.9345, 0.8449, 0.9162], ["O", 0.0979, 0.2929, 0.9625], ["O", 0.6483, 0.5192, 0.6522], ["O", 0.1522, 0.571, 0.8233]]}, "definitions": "The barrier for holes is the channel's valence edge less the insulator's, and that for electrons is the insulator's conduction edge less the channel's. By our own rule, the glass's valence edge passes over one filled level for every 20 anions, which in oxides usually puts it 0.2 to 0.7 eV under the highest, and with nitrogen can put it further. Its conduction edge passes over up to as many empty levels that are spread over fewer than ten atoms.", "run_times": ["r²SCAN and HSE06 on the channel's crystal (4 atoms): 11 s on 16 vCPUs (Intel Xeon).", "melt, quench and vibrations of the glass with PET-MAD, 6 runs (98 atoms): 1,728 to 2,597 s each on 4 vCPUs (AMD EPYC).", "r²SCAN relaxation of the glass in the DFT code, 6 runs (98 atoms): 330 to 1,029 s each on 16 vCPUs (AMD EPYC, Intel Xeon).", "levels of the glass in the DFT code, once with HSE06 and twice with dielectric-dependent PBE0, 6 runs (98 atoms): 235 to 674 s each on 16 vCPUs (AMD EPYC, Intel Xeon).", "melt and quench of the insulator on the channel with PET-MAD, 10 runs (275 atoms): 789 to 1,311 s each on 16 vCPUs (AMD EPYC, Intel Xeon).", "r²SCAN relaxation of the stack in the DFT code, 10 runs (365 atoms): 543 to 1,042 s each on 16 vCPUs (AMD EPYC, Intel Xeon)."]}